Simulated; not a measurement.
{"formula": "NaIn(TeO3)2", "space_group": "Pbca", "property": "the gap in a hybrid made for molecules, with unscreened exchange at long range", "method": {"name": "a long-range corrected hybrid, starting from the crystal as relaxed in r²SCAN", "program": "dft", "settings": {"hybrid": "LC-wPBE"}, "run_in": "LC-ωPBE", "as_run": ["The DFT code calculated the crystal as relaxed in r²SCAN, with no atom moved, in LC-ωPBE, which has no exact exchange at short range and 100% at long range, on PBE."], "in_general": "CAM-B3LYP (Yanai et al., 2004) and LC-ωPBE (Vydrov and Scuseria, 2006) lack a crystal's screening. Spin–orbit coupling and zero-point motion are left out. Allowing for those, in our tests CAM-B3LYP's gaps were 1 to 3 eV too wide in semiconductors and main-group oxides, and LC-ωPBE's 4 to 5, reaching 5 and 7 with partly filled d shells. CAM-B3LYP was within about 1 eV in alkali halides and alkaline-earth fluorides. The DFT code gives the levels and the moments. Our own scripts find the band edges, taking levels between the k-mesh's points from a like hybrid of shorter range."}, "notes": ["The DFT code calculated the crystal as relaxed in r²SCAN, with no atom moved, in LC-ωPBE, which has no exact exchange at short range and 100% at long range, on PBE."], "structure": {"cell": {"a": 8.314, "b": 13.644, "c": 10.667}, "sites": [["Na", "8c", 0.1072, 0.1423, 0.2675], ["In", "8c", 0.2055, 0.0136, 0.0031], ["Te", "8c", 0.0305, 0.0813, 0.7183], ["Te", "8c", 0.1529, 0.745, 0.0176], ["O", "8c", 0.001, 0.5134, 0.6269], ["O", "8c", 0.0989, 0.7329, 0.6837], ["O", "8c", 0.1047, 0.5325, 0.1338], ["O", "8c", 0.1594, 0.1683, 0.0463], ["O", "8c", 0.1839, 0.5555, 0.8304], ["O", "8c", 0.236, 0.1385, 0.4757]], "relaxed_in": "r²SCAN", "starting_structure": "a measured one from the Crystallography Open Database"}, "values": {"band_gap_by_LC-ωPBE_in_eV": 9.53}, "notes_on_the_results": {"notes": ["Band gap (LC-ωPBE): 9.53 eV, direct, at Γ. r²SCAN's own gap is 3.55 eV, and direct."]}, "run_times": {"this_calculation": ["LC-ωPBE single point (80 atoms, 4 k-points): 3.5 min on 32 vCPUs (AMD EPYC).", "The DFT code, double-range-separated hybrid single point with band energies (80 atoms, 4 k-points, bands at 6 k-points): 10 min on 32 vCPUs (AMD EPYC).", "Together these used 7.4 vCPU-hours."]}}